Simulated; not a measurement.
{"material": "amorphous SiO₂/largely crystalline HfO₂ with an oxide layer of 75% Rb and 25% Nb", "family": "dipole layers between amorphous silica and largely crystalline hafnia", "design": {"dopant": "Nb", "codopant": "Rb", "share": 75}, "added_cations_1e14_per_cm2": {"Nb": 1.81, "Rb": 5.44}, "method": "Learned potentials made this structure. NEP89 quenched the two films, and PET-MAD relaxed them, and then, with every mass set to 25 u, melted the middle of the stack at 5000 K, held it at 3200 K for 4.5 ps, cooled it to 1400 K in 9 ps and then to 100 K, and relaxed it. r²SCAN at 500 eV (PAW, Γ point, dipole correction) then relaxed it for up to 12 steps, towards 0.12 eV/Å. Atoms tagged 0 stayed where the potentials put them, and those tagged 2 moved as one body. The undoped stacks' and crystalline oxides' values were calculated beforehand in the DFT code, with the same PAW files. A threshold shift is the vacuum step of a blank, which is the same stack with a layer of HfO₂, less this stack's.", "check_against_measurements": "This method missed its check: for six elements, differences between mean shifts were 0.32 V off, where 0.25 was allowed and predicting no change gives 0.44. That supports a large change's direction, and not its size. The other quantities are unchecked. No measured shift was compared for Nb. No measured shift was compared for Rb.", "limits": "There is no silicon channel, gate metal or fixed charge, and the layer was put at the interface by hand. The potentials have no explicit long-range electrostatics. PET-MAD's energies favour large dipoles more than r²SCAN's do, so it probably exaggerates differences between layers. The slab's free faces can set its gap. The melt's height is fixed by an assumed volume for each oxide, which the added thickness mostly repeats.", "note": "This is one small glass. Its step scatters from glass to glass by 0.6 to 1.2 V, depending on the layer, so only the mean of many is a prediction. A state's shares are as the DFT code divides it among the atoms, and another division would give other shares.", "zero_of_the_shifts": "The blank only adds HfO₂ to HfO₂, which should shift nothing, yet its vacuum step lies 0.26 ± 0.05 V from that of the stack with no layer, for an unknown cause. So the zero of these shifts is unsure by about that much, and those from the blank were mostly more negative than the measured ones.", "threshold_shift_of_all_cells_V": {"mean": -1.664, "standard_error": 0.115, "cells": 126, "mean_from_the_stack_with_no_layer": -1.396}, "r2SCAN": {"vacuum_step_hafnia_less_silica_eV": -1.792, "slab_gap_eV": 2.3, "highest_filled_state_shares": {"Si": 0.06, "O": 0.94, "Hf": 0.0, "Rb": 0.0, "Nb": 0.0}, "lowest_empty_state_shares": {"Si": 0.01, "O": 0.38, "Hf": 0.09, "Rb": 0.01, "Nb": 0.51}, "threshold_shift_V": -0.29, "largest_force_left_eV_per_angstrom": 0.095, "dopants": {"Nb": {"effective_coordination_number": 3.92, "oxygen_bond_angstrom": 1.857, "share_of_its_oxygens_on_Si": 0.22, "share_of_its_oxygens_on_Hf": 0.56}, "Rb": {"effective_coordination_number": 5.4, "oxygen_bond_angstrom": 2.911, "share_of_its_oxygens_on_Si": 0.69, "share_of_its_oxygens_on_Hf": 0.23}}, "Si_O_Si_bridges": 45, "oxygens_on_one_Si": 6, "O_O_bonds": 0}, "structure_from_the_learned_potentials": {"cell_angstrom": [10.5, 10.5, 29.0], "elements": "Si Si Si O O Si O Si O O O O O Si O Si O Si O O O Si O O Si O O O O O Si Si Si O Si Si O Si O O O O Si O Si O O O O O Si Si O O O Si Si O O O Si O O Si O O O O O O O O Hf O O O Hf O O O O O O O O O O O Hf Hf O O O O Hf O Hf Hf Hf Hf Hf O O O O Hf O Hf O Hf Hf O O O O Hf O O Hf O Hf Hf Hf O O Hf Hf O Hf Hf O O O O Hf O O O O O O O O O O Rb O Rb Nb O Rb O Rb Nb Rb O O Rb O O", "tags": "1000001001111010101000100000111111001100000110100011111111101111011010001222122122122221111112211121212112121222112111222112211122122121112212211111111111111111", "positions_angstrom": [[4.055, 6.546, 11.683], [4.351, 6.326, 8.594], [2.448, 8.462, 7.745], [2.838, 4.144, 5.905], [7.627, 9.33, 5.047], [5.653, 1.527, 7.494], [5.239, 0.716, 8.792], [7.677, 0.293, 5.741], [6.146, 0.677, 6.175], [0.122, 5.554, 12.474], [5.58, 9.499, 13.235], [3.84, 6.578, 10.086], [7.098, 10.039, 11.157], [7.079, 5.138, 5.847], [2.915, 1.129, 9.791], [1.261, 4.443, 6.155], [9.543, 4.526, 9.288], [0.442, 7.311, 6.096], [4.503, 9.672, 10.695], [1.574, 8.473, 6.361], [0.241, 3.421, 5.353], [9.214, 2.897, 5.67], [7.976, 5.143, 12.245], [8.537, 1.519, 5.011], [8.112, 7.9, 5.677], [5.745, 7.101, 8.435], [7.882, 7.853, 7.298], [10.353, 6.924, 7.546], [9.421, 8.753, 10.396], [9.088, 9.776, 12.901], [0.559, 8.886, 10.349], [8.386, 9.129, 11.647], [7.209, 6.327, 11.451], [1.106, 7.874, 11.568], [7.291, 6.694, 8.287], [4.309, 4.074, 6.583], [5.291, 1.352, 12.106], [4.234, 8.805, 13.879], [3.362, 9.729, 8.093], [4.557, 2.524, 6.896], [8.149, 4.062, 5.286], [8.451, 0.153, 7.159], [8.473, 1.536, 8.028], [0.888, 10.44, 10.682], [3.96, 10.476, 9.391], [7.405, 5.312, 7.439], [1.402, 8.438, 9.037], [3.285, 7.091, 7.659], [7.002, 2.208, 8.097], [9.685, 7.836, 5.243], [5.597, 10.338, 11.778], [9.402, 4.48, 12.644], [7.65, 6.411, 9.865], [2.681, 5.653, 12.024], [9.545, 3.253, 11.602], [9.851, 3.071, 10.01], [1.288, 1.065, 9.481], [8.96, 1.772, 9.577], [0.898, 2.589, 10.019], [4.376, 4.826, 8.018], [1.221, 6.253, 11.488], [5.603, 5.98, 11.762], [1.004, 5.922, 9.92], [0.155, 5.548, 8.588], [0.984, 4.418, 7.774], [0.765, 0.677, 8.081], [3.831, 7.748, 12.691], [9.368, 2.627, 7.268], [8.044, 9.82, 18.214], [7.318, 6.586, 5.113], [1.026, 5.926, 5.517], [5.529, 4.662, 5.658], [1.333, 9.961, 19.863], [3.831, 6.44, 22.167], [6.318, 1.193, 23.926], [3.831, 9.939, 22.169], [6.689, 2.961, 19.801], [6.361, 6.44, 21.969], [1.114, 6.436, 21.99], [4.692, 7.785, 15.146], [6.317, 4.691, 23.923], [3.519, 1.186, 23.987], [5.241, 1.165, 20.359], [8.758, 8.187, 23.989], [1.073, 4.686, 23.946], [6.318, 8.196, 23.919], [9.088, 2.933, 22.175], [7.745, 1.174, 19.938], [6.672, 9.95, 19.814], [3.946, 8.303, 18.752], [5.585, 6.984, 18.016], [2.466, 4.61, 19.97], [2.785, 9.96, 18.325], [6.36, 9.946, 21.965], [2.37, 6.437, 23.57], [3.028, 6.477, 18.331], [1.475, 6.424, 19.866], [9.25, 4.754, 18.61], [10.205, 1.184, 22.469], [9.214, 1.156, 18.43], [7.611, 9.938, 23.554], [2.494, 8.212, 20.154], [1.115, 9.938, 21.989], [5.265, 2.807, 18.361], [5.199, 4.824, 20.078], [2.37, 2.935, 23.569], [8.097, 3.032, 18.323], [10.202, 4.684, 22.472], [10.488, 8.236, 20.39], [7.611, 6.437, 23.556], [2.37, 9.937, 23.57], [9.087, 9.935, 22.173], [4.344, 4.865, 16.462], [2.499, 1.181, 20.197], [6.362, 2.936, 21.967], [1.315, 2.879, 19.806], [2.784, 2.782, 18.245], [7.769, 8.211, 20.199], [7.61, 2.934, 23.556], [3.518, 8.187, 23.986], [4.949, 4.689, 22.45], [3.905, 4.467, 18.507], [6.68, 6.476, 19.837], [1.115, 2.931, 21.987], [3.833, 2.938, 22.171], [9.271, 8.208, 18.799], [3.969, 1.143, 18.81], [10.478, 4.66, 20.263], [4.948, 8.191, 22.448], [4.95, 1.189, 22.449], [7.725, 4.746, 20.109], [1.074, 8.188, 23.947], [8.757, 4.684, 23.987], [6.962, 5.971, 15.511], [10.204, 8.187, 22.472], [0.088, 2.867, 18.199], [10.445, 1.193, 20.233], [5.252, 9.984, 18.363], [1.074, 1.188, 23.946], [8.76, 1.183, 23.988], [9.311, 1.48, 16.319], [9.088, 6.436, 22.177], [3.517, 4.688, 23.985], [0.014, 9.885, 18.342], [9.386, 3.764, 14.091], [4.215, 3.298, 10.59], [3.14, 9.796, 14.373], [3.937, 1.917, 14.851], [5.424, 6.372, 16.195], [1.321, 2.982, 15.373], [1.513, 6.235, 15.674], [8.145, 6.508, 18.35], [0.94, 0.464, 13.366], [10.122, 3.14, 15.849], [7.785, 1.665, 13.137], [9.762, 4.794, 16.622], [5.215, 8.155, 20.306], [7.908, 8.754, 15.078], [0.17, 6.616, 18.391], [7.659, 7.707, 12.12]]}, "structure_after_r2SCAN": {"cell_angstrom": [10.5, 10.5, 29.0], "elements": "Si Si Si O O Si O Si O O O O O Si O Si O Si O O O Si O O Si O O O O O Si Si Si O Si Si O Si O O O O Si O Si O O O O O Si Si O O O Si Si O O O Si O O Si O O O O O O O O Hf O O O Hf O O O O O O O O O O O Hf Hf O O O O Hf O Hf Hf Hf Hf Hf O O O O Hf O Hf O Hf Hf O O O O Hf O O Hf O Hf Hf Hf O O Hf Hf O Hf Hf O O O O Hf O O O O O O O O O O Rb O Rb Nb O Rb O Rb Nb Rb O O Rb O O", "tags": "1000001001111010101000100000111111001100000110100011111111101111011010001222122122122221111112211121212112121222112111222112211122122121112212211111111111111111", "positions_angstrom": [[4.123, 6.656, 11.676], [4.351, 6.326, 8.594], [2.448, 8.462, 7.745], [2.838, 4.144, 5.905], [7.627, 9.33, 5.047], [5.653, 1.527, 7.494], [5.247, 0.703, 8.775], [7.677, 0.293, 5.741], [6.146, 0.677, 6.175], [0.184, 5.63, 12.415], [5.656, 9.815, 13.11], [3.857, 6.624, 10.087], [7.109, 10.164, 10.955], [7.079, 5.138, 5.847], [2.889, 1.229, 9.636], [1.261, 4.443, 6.155], [9.544, 4.583, 9.281], [0.442, 7.311, 6.096], [4.455, 9.798, 10.697], [1.574, 8.473, 6.361], [0.241, 3.421, 5.353], [9.214, 2.897, 5.67], [8.03, 5.292, 12.218], [8.537, 1.519, 5.011], [8.112, 7.9, 5.677], [5.745, 7.101, 8.435], [7.882, 7.853, 7.298], [10.353, 6.924, 7.546], [9.456, 8.858, 10.332], [9.065, 10.0, 12.758], [0.588, 8.961, 10.321], [8.384, 9.287, 11.528], [7.254, 6.458, 11.428], [1.126, 7.939, 11.537], [7.291, 6.694, 8.287], [4.309, 4.074, 6.583], [5.366, 1.581, 11.854], [4.36, 9.064, 13.761], [3.362, 9.729, 8.093], [4.557, 2.524, 6.896], [8.149, 4.062, 5.286], [8.451, 0.153, 7.159], [8.473, 1.536, 8.028], [0.993, 10.482, 10.705], [3.925, 10.54, 9.352], [7.405, 5.312, 7.439], [1.414, 8.44, 9.031], [3.285, 7.091, 7.659], [7.002, 2.208, 8.097], [9.685, 7.836, 5.243], [5.648, 10.55, 11.6], [9.439, 4.601, 12.58], [7.694, 6.47, 9.847], [2.738, 5.804, 12.067], [9.535, 3.339, 11.578], [9.826, 3.115, 9.992], [1.245, 1.097, 9.459], [8.925, 1.821, 9.588], [0.871, 2.623, 10.0], [4.376, 4.826, 8.018], [1.278, 6.329, 11.443], [5.658, 6.079, 11.745], [1.084, 5.924, 9.892], [0.176, 5.567, 8.584], [0.984, 4.418, 7.774], [0.614, 0.631, 8.138], [3.986, 7.868, 12.694], [9.368, 2.627, 7.268], [8.67, 10.204, 17.756], [7.318, 6.586, 5.113], [1.026, 5.926, 5.517], [5.529, 4.662, 5.658], [1.999, 10.375, 19.369], [4.495, 6.86, 21.665], [6.982, 1.614, 23.424], [4.495, 10.36, 21.667], [7.355, 3.386, 19.306], [7.024, 6.861, 21.467], [1.777, 6.856, 21.488], [4.941, 8.195, 15.08], [6.981, 5.112, 23.421], [4.182, 1.606, 23.485], [5.89, 1.551, 19.855], [9.422, 8.608, 23.487], [1.736, 5.107, 23.444], [6.982, 8.617, 23.417], [9.751, 3.353, 21.673], [8.378, 1.586, 19.448], [7.294, 10.35, 19.318], [4.578, 8.703, 18.207], [6.198, 7.248, 17.572], [3.118, 5.007, 19.496], [3.429, 10.383, 17.831], [7.024, 10.367, 21.463], [3.034, 6.858, 23.068], [3.655, 6.862, 17.841], [2.136, 6.833, 19.366], [9.888, 5.217, 18.124], [10.869, 1.605, 21.968], [9.849, 1.519, 17.981], [8.275, 10.358, 23.052], [3.161, 8.626, 19.628], [1.778, 10.358, 21.487], [5.918, 3.221, 17.894], [5.855, 5.222, 19.626], [3.033, 3.356, 23.067], [8.761, 3.467, 17.823], [10.866, 5.105, 21.97], [11.164, 8.649, 19.903], [8.274, 6.858, 23.054], [3.033, 10.358, 23.068], [9.751, 10.356, 21.671], [4.902, 5.13, 15.988], [3.159, 1.599, 19.707], [7.026, 3.356, 21.465], [1.959, 3.281, 19.302], [3.424, 3.186, 17.752], [8.42, 8.617, 19.737], [8.274, 3.355, 23.054], [4.182, 8.608, 23.484], [5.613, 5.11, 21.948], [4.55, 4.86, 18.053], [7.322, 6.886, 19.356], [1.779, 3.352, 21.485], [4.497, 3.359, 21.669], [9.914, 8.619, 18.347], [4.618, 1.554, 18.318], [11.142, 5.062, 19.75], [5.612, 8.611, 21.946], [5.614, 1.61, 21.948], [8.38, 5.171, 19.625], [1.738, 8.609, 23.445], [9.42, 5.105, 23.485], [7.387, 6.436, 14.916], [10.867, 8.608, 21.97], [0.741, 3.198, 17.673], [11.109, 1.606, 19.758], [5.906, 10.386, 17.825], [1.738, 1.609, 23.445], [9.424, 1.604, 23.486], [9.869, 1.714, 15.931], [9.752, 6.857, 21.675], [4.181, 5.109, 23.483], [0.655, 10.285, 17.876], [9.421, 3.909, 14.028], [3.963, 3.441, 10.551], [3.181, 9.972, 14.218], [4.12, 2.142, 14.444], [5.899, 6.685, 15.758], [1.659, 3.284, 14.71], [1.983, 6.749, 15.122], [8.775, 6.943, 17.857], [0.926, 0.62, 13.36], [10.607, 3.443, 15.53], [7.766, 1.868, 13.125], [10.426, 5.202, 16.181], [5.858, 8.587, 19.775], [8.015, 9.299, 15.056], [0.802, 7.037, 17.921], [7.654, 7.881, 12.03]]}, "run_times": ["melt and quench of 2 cells with the learned potential PET-MAD, 64 runs (160 atoms): 2,134 to 6,205 s each on 4 vCPUs (AMD EPYC, Intel Xeon).", "r²SCAN relaxation, 126 runs (160 atoms): 122 to 906 s each on 16 vCPUs (AMD EPYC, Intel Xeon).", "HSE06 single point, 4 runs (160 atoms): 405 to 897 s each on 16 vCPUs (AMD EPYC, Intel Xeon)."]}